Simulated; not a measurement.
{"formula": "Ti4SnGeN2", "space_group": "P-6m2", "property": "orbital make-up of the electronic states", "method": {"name": "r²SCAN, with Löwdin's projections of the states", "program": "our DFT code", "known_error": "In our tests on 61 crystals, our DFT code and VASP agreed within 0.05 eV on a centre and 1 point on a share nine times in ten, but another choice of orbitals often changes a share by 10 to 60% of itself, and typically moves a centre by 0.1 eV, or by 0.3 for an early metal's d and 0.7 for a metal's p."}, "notes": ["Our DFT code projects the states on free atoms' orbitals, made orthogonal by Löwdin's method, and our own script averages over energy, so counts and shares are approximate.", "A shell's centre is the mean energy of the middle 80% of its filled states, over all its element's atoms, and its marks are the means around their 10% and 90% points. Its count includes its share of the bonds, so a formally empty shell has one too.", "What a shell has below the lowest energy that is counted, as in the 2s bands of N, O and F, is left out, so its count can be short.", "Energies are from the Fermi level, and states are counted down to −12 eV, or −17 for Sn 5s and Ge 4s. A shell may have gaps between its marks, so its centre is a mean and needn't be a level. Weight in a distant band can pull a mark far out, and the centre too.", "Densities of states are of both spins, and are converged to about 5%, except beside narrow peaks and in dips. Those at the Fermi level are averaged over about 0.1 eV, so beside a steep edge they take in its tail.", "The rest of the states lies in shells that aren't named, such as most elements' outer s, or in no orbital, as between the atoms. Most metals' empty p shells aren't projected on, so their neighbours' counts and shares take in part of that weight.", "These states are calculated without spin–orbit coupling, which would split Sn 5p."], "values": {"filled_shells": {"Ti 3d": {"electrons_per_atom": 2.8, "centre_eV": -2.79, "lower_mark_eV": -6.3, "upper_mark_eV": -0.3}, "Sn 5s": {"electrons_per_atom": 1.4, "centre_eV": -8.16, "lower_mark_eV": -11.5, "upper_mark_eV": -3.6}, "Sn 5p": {"electrons_per_atom": 2.9, "centre_eV": -4.13, "lower_mark_eV": -9.0, "upper_mark_eV": -1.7}, "Ge 4s": {"electrons_per_atom": 1.5, "centre_eV": -9.09, "lower_mark_eV": -11.5, "upper_mark_eV": -5.1}, "Ge 4p": {"electrons_per_atom": 2.9, "centre_eV": -3.55, "lower_mark_eV": -7.7, "upper_mark_eV": -1.5}, "N 2p": {"electrons_per_atom": 4.1, "centre_eV": -5.72, "lower_mark_eV": -6.8, "upper_mark_eV": -4.7}}, "states_at_the_fermi_level_per_eV_per_atom": 0.62, "mean_states_per_eV_per_atom_in_ranges_from_the_fermi_level": {"−1.5 to 0 eV": 0.38, "−0.3 to 0 eV": 0.5, "0 to 0.3 eV": 0.71, "0 to 1.5 eV": 0.78}, "shares_at_the_fermi_level_percent": {"Ti 3d": 84, "Ge 4p": 5, "Sn 5p": 4, "N 2p": 3, "Sn 5s": 1, "Ge 4s": 1, "the rest": 3}, "states_at_the_fermi_level_per_eV_per_atom_of_its_element": {"Ti 3d": 1.05, "Sn 5s": 0.045, "Sn 5p": 0.18, "Ge 4s": 0.03, "Ge 4p": 0.23, "N 2p": 0.068}}, "structure": {"cell": {"a": 3.073, "c": 13.235}, "sites": [["Ti", "2g", 0, 0, 0.3455], ["Ti", "2h", "1/3", "2/3", 0.1748], ["Sn", "1a", 0, 0, 0], ["Ge", "1d", "1/3", "2/3", 0.5], ["N", "2i", "2/3", "1/3", 0.26]], "relaxed_in": "r²SCAN", "starting_structure": "a calculated one from the Open Quantum Materials Database"}, "ground_state": {"method": "r²SCAN", "program": "our DFT code", "energy_above_hull_meV_per_atom": 56, "magnetic_order": "none"}, "notes_on_the_results": {"notes": ["Within 1.5 eV of the Fermi level the density of states, per eV and atom and averaged over about 0.1 eV, is highest (1.09) at +1.45 eV. Within 1.5 eV of the Fermi level it is lowest (0.29) at −1.30 eV."]}, "run_times": {"this_property": ["Our DFT code, r²SCAN single point with density of states (8 atoms, 507 k-points, 3,125-point k-mesh for the density of states): 45 s on 4 vCPUs (AMD EPYC)."]}}